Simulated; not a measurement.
{"formula": "Lu3Os", "space_group": "Pnma", "property": "orbital make-up of the electronic states", "method": {"name": "r²SCAN, with Löwdin's projections of the states", "program": "our DFT code", "known_error": "In our tests on 61 crystals, our DFT code and VASP agreed within 0.05 eV on a centre and 1 point on a share nine times in ten, but another choice of orbitals often changes a share by 10 to 60% of itself, and typically moves a centre by 0.1 eV, or by 0.3 for an early metal's d and 0.7 for a metal's p."}, "notes": ["Our DFT code projects the states on free atoms' orbitals, made orthogonal by Löwdin's method, and our own script averages over energy, so counts and shares are approximate.", "A shell's centre is the mean energy of the middle 80% of its filled states, over all its element's atoms, and its marks are the means around their 10% and 90% points. Its count includes its share of the bonds, so a formally empty shell has one too.", "Energies are from the Fermi level, and states are counted down to −12 eV, or −17 for Lu 5d. A shell may have gaps between its marks, so its centre is a mean and needn't be a level. Weight in a distant band can pull a mark far out, and the centre too.", "Densities of states are of both spins, and are converged to about 5%, except beside narrow peaks and in dips. Those at the Fermi level are averaged over about 0.1 eV, so beside a steep edge they take in its tail.", "The rest of the states lies in shells that aren't named, such as most elements' outer s, or in no orbital, as between the atoms. Most metals' empty p shells aren't projected on, so their neighbours' counts and shares take in part of that weight.", "The d shell of Lu is wide enough to take in part of the neighbours' states, so its weight in the filled states and at the Fermi level can be too high.", "r²SCAN puts Lu's filled 4f levels too high, so their centre is too shallow.", "These states are calculated without spin–orbit coupling, which would split Lu 4f and Os 5d."], "structure": {"cell": {"a": 7.272, "b": 8.749, "c": 6.122}, "sites": [["Lu", "4c", 0.0385, 0.25, 0.1241], ["Lu", "8d", 0.1747, 0.0614, 0.6655], ["Os", "4c", 0.3822, 0.25, 0.9631]], "relaxed_in": "r²SCAN", "starting_structure": "a calculated one from the Materials Project"}, "values": {"filled_shells": {"Lu 5d": {"electrons_per_atom": 2.0, "centre_eV": -2.03, "lower_mark_eV": -3.7, "upper_mark_eV": -0.3}, "Lu 4f": {"electrons_per_atom": 14.0, "centre_eV": -4.84, "lower_mark_eV": -4.9, "upper_mark_eV": -4.8}, "Os 5d": {"electrons_per_atom": 7.3, "centre_eV": -2.26, "lower_mark_eV": -3.2, "upper_mark_eV": -1.3}}, "states_at_the_fermi_level_per_eV_per_atom": 0.62, "mean_states_per_eV_per_atom_in_ranges_from_the_fermi_level": {"−1.5 to 0 eV": 0.55, "−0.3 to 0 eV": 0.65, "0 to 0.3 eV": 0.72, "0 to 1.5 eV": 0.95}, "shares_at_the_fermi_level_percent": {"Lu 5d": 74, "Os 5d": 9, "the rest": 16}, "states_at_the_fermi_level_per_eV_per_atom_of_its_element": {"Lu 5d": 0.61, "Lu 4f": 0.003, "Os 5d": 0.23}}, "ground_state": {"method": "r²SCAN", "program": "our DFT code", "energy_above_hull_meV_per_atom": 0, "magnetic_order": "none"}, "notes_on_the_results": {"notes": ["Within 1.5 eV of the Fermi level the density of states, per eV and atom and averaged over about 0.1 eV, is highest (1.31) at +1.45 eV. Within 1.5 eV of the Fermi level it is lowest (0.37) at −0.90 eV."]}, "run_times": {"this_property": ["Our DFT code, r²SCAN single point with density of states (16 atoms, 120 k-points, 792-point k-mesh for the density of states): 2.1 min on 16 vCPUs (Intel Xeon)."]}}